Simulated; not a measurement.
{"formula": "AgBeAsO4", "space_group": "I-4", "property": "spin–orbit splittings at the band edges", "method": {"name": "r²SCAN with spin–orbit coupling", "program": "dft", "known_error": "In our tests on 11 semiconductors with no atom heavier than tellurium, r²SCAN's split-off energies were typically 5% under the measured ones (in Carrier and Wei, arXiv:cond-mat/0403409), while its gaps are usually too narrow, and its spin splittings have had only one test against measurement (Sakano et al., arXiv:1205.3005)."}, "notes": ["The bands, and so the gap, were made self-consistent with spin–orbit coupling, with no atom moved.", "Coordinates of k are in the reciprocal axes of the conventional cell.", "The remaining notes are on the crystal's structure and ground state.", "r²SCAN puts Cu's and Ag's filled d levels too high, so such a compound's gap is typically 0.8 to 1.5 eV too narrow, and can close."], "caution": "The crystal's structure or ground state is in some doubt; see the notes after the results.", "values": {"r²SCAN_gap_without_the_coupling_eV": 2.24, "r²SCAN_gap_with_the_coupling_eV": 2.16, "valence_top_at": "near k = (0.08, 0.6, 0.01)", "conduction_bottom_at": "Γ", "valence_spin_splitting_meV": 69, "conduction_spin_splitting_meV": 0, "conduction_spin_splitting_coefficient_α_eV_Å": "under 0.05"}, "structure": {"cell": {"a": 4.922, "c": 7.247}, "sites": [["Ag", "2a", 0, 0, 0], ["Be", "2c", 0, 0.5, 0.25], ["As", "2b", 0, 0, 0.5], ["O", "8g", 0.1312, 0.2517, 0.3694]], "relaxed_in": "r²SCAN", "starting_structure": "a calculated one from the Alexandria database"}, "ground_state": {"method": "r²SCAN", "program": "dft", "energy_above_hull_meV_per_atom": 11, "magnetic_order": "none"}, "notes_on_the_results": {"notes": ["Without the coupling, neither edge is a threefold level that lies clear of the other bands, so no split-off energy is given.", "Spins at the valence edge: the band's two branches lie 69 meV apart. The edge is a valley away from the k-points at which time reversal makes them meet, so it has no linear coefficient. Of such points the band comes nearest to the edge at the zone-boundary point k = (0.5, 0, 0.5), 42 meV lower, near which its branches part by 2αk, with α of 0.13 eV Å roughly along [1 2 −2], 0.06 roughly along [2 −3 −1], and next to nothing at right angles to both.", "Spins at the conduction edge: the band's two branches lie within 1 meV of each other. Near Γ they have no splitting that is linear in k, or one with a coefficient under 0.05 eV Å. The fit gives about 0.008, which is too small to be resolved here.", "The remaining notes are on the crystal's structure and ground state.", "The crystal lies 11 meV per atom above another structure of this formula, one built by analogy with a form of TlBeAsO₄, in space group Pna2_1."]}, "run_times": {"this_property": ["r²SCAN+SOC single point with band energies (7 atoms, 5×5×5 k-mesh, with a search for the band edges over many further k-points): 9 s on 16 vCPUs (AMD EPYC)."]}}